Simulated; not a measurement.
{"formula": "LaPaS3", "space_group": "Pnma", "property": "plasma frequency and Fermi velocity", "method": {"name": "r²SCAN", "program": "The DFT code and BoltzTraP2 26.3.1", "known_error": "In our tests on 28 metals, its plasma frequencies missed the measured ones by 13% in the median and were mostly too high, most of all in the magnets Fe and FeSn, at 1.7 and 2.6 times the measured."}, "notes": ["BoltzTraP2 interpolated the bands from 215 irreducible k-points. The sums over the Fermi surface are at 300 K, without spin–orbit coupling. The plasma frequency is Drude's, unscreened. All electrons are taken to have one mean free path λ, which isn't calculated. Correlations that make electrons heavier are left out.", "In reality an actinide's 5f bands are much changed by spin–orbit coupling and by correlation, which are left out, so these figures are only a rough guide wherever those bands reach the Fermi level.", "These are the figures of the magnetic order that is given, and can change much with that order.", "The remaining notes are on the crystal's structure and ground state.", "Few compounds of Pa have been made, so a missing competing phase is likelier than usual.", "A partly filled 5f shell has several states in r²SCAN, and a calculation can end in one that is up to 0.1 eV per atom above the lowest, with another gap and another ranking of the magnetic orders.", "r²SCAN puts the filled 5f levels of protactinium too high and the empty ones too low, which can close a gap.", "r²SCAN can give a metal moments that are too large, or that the real one lacks, and can choose the wrong order."], "caution": "Some of these results are doubtful; see the notes after them.", "values": {"plasma_frequency_eV": 0.48, "rms_fermi_velocity_1e5_m_per_s": 1.44, "resistivity_times_mean_free_path_1e-16_ohm_m2": 473, "lowest_plasma_frequency_eV": 0.36, "highest_plasma_frequency_eV": 0.62, "resistivity_times_mean_free_path_along_best_axis_1e-16_ohm_m2": 362, "resistivity_times_mean_free_path_along_worst_axis_1e-16_ohm_m2": 926}, "structure": {"cell": {"a": 7.54, "b": 4.049, "c": 15.644}, "sites": [["La", "4c", 0.1106, 0.25, 0.2024], ["Pa", "4c", 0.2575, 0.25, 0.9582], ["S", "4c", 0.0107, 0.25, 0.4014], ["S", "4c", 0.1704, 0.25, 0.7817], ["S", "4c", 0.3735, 0.25, 0.5653]], "relaxed_in": "r²SCAN", "starting_structure": "a calculated one from the Alexandria database"}, "ground_state": {"method": "r²SCAN", "program": "dft", "energy_above_hull_meV_per_atom": 22, "magnetic_order": "antiferromagnetic"}, "notes_on_the_results": {"notes": ["The plasma frequency is 0.62 eV along c, 0.42 along b and 0.36 along a, with a root mean square of 0.48. On their own k-mesh, these sums have 0.10 states per eV and atom at the Fermi level.", "The resistivity times λ is 362 × 10⁻¹⁶ Ω m² along c, 400 along b and 926 along a, with a harmonic mean of 473.", "In this method it has few carriers, whose number rests on a slight overlap of the bands, so these figures are only rough.", "The remaining notes are on the crystal's structure and ground state.", "The ground state's moments on protactinium are the spins alone, without the orbital moments that spin–orbit coupling brings. The real moments on protactinium, and their order, may be quite different, or they may vanish.", "The ground state's bands, in r²SCAN, touch or overlap only slightly, and that functional can close a real gap.", "Spin–orbit coupling takes the ground state's density of states at the Fermi level from 0.13 to 0.06 per eV per atom."]}, "run_times": {"this_property": ["r²SCAN single point with band energies, 5 runs (20 atoms, 180 k-points, spin-polarised): from 82 s (bands at 215 k-points) to 3.9 min (bands at 320 k-points) on 16 vCPUs, summing to 13 min.", "BoltzTraP2, band interpolation and Boltzmann transport, 3 runs (20 atoms, 18 bands): from 4 s (92 irreducible k-points) to 5 s (215 irreducible k-points) on 4 vCPUs (AMD EPYC), summing to 14 s.", "Together these used 3.6 vCPU-hours."]}}